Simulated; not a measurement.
{"formula": "Ca2SiO4", "space_group": "Pnma", "property": "electronic permittivity and Born charges", "method": {"name": "HSE06 perturbation theory, with the ions held, on the structure from r²SCAN", "program": "dft", "known_error": "In our tests of HSE06 on 19 crystals without moments, the electronic permittivity was typically 2% from the measured one, and at worst 35% too low."}, "notes": ["The indices and the reflectance, at normal incidence, hold well below the gap and above the vibrations, and the polarisability is by Clausius and Mossotti's relation. A single permittivity is a mean over directions, and the single index and the reflectance follow from the mean electronic permittivity. The principal indices are listed lowest first, and the birefringence is their spread.", "Tensors have x along a and y in the plane of a and b, and a Born tensor is that of the atom at its site's listed position, with a row for each direction of the field. An element's sites are numbered in the structure's order.", "The structure's stability wasn't tested in HSE06.", "The remaining notes are on the crystal's structure and ground state.", "The gap in r²SCAN is typically 20 to 30% too narrow, by our tests."], "values": {"electronic_permittivity": 2.71, "refractive_index": 1.65, "principal_refractive_indices": [1.633, 1.65, 1.654], "birefringence": 0.021, "reflectance_below_the_gap": 0.06, "electronic_polarisability_Å3_per_formula_unit": 8.31, "electronic_permittivity_tensor": [[2.67, 0, 0], [0, 2.72, 0], [0, 0, 2.74]], "born_charges_e": [{"site": "Ca1", "mean": 2.3, "tensor": [[2.01, -0.35, 0.12], [-0.35, 2.37, -0.28], [0.05, -0.14, 2.53]]}, {"site": "Ca2", "mean": 2.36, "tensor": [[2.61, 0, 0.05], [0, 2.38, 0], [-0.03, 0, 2.09]]}, {"site": "Si", "mean": 2.86, "tensor": [[2.61, 0, 0.05], [0, 2.82, 0], [-0.01, 0, 3.15]]}, {"site": "O1", "mean": -1.92, "tensor": [[-2.26, 0, -0.09], [0, -1.69, 0], [-0.05, 0, -1.8]]}, {"site": "O2", "mean": -1.89, "tensor": [[-1.52, 0, -0.04], [0, -1.57, 0], [-0.07, 0, -2.57]]}, {"site": "O3", "mean": -1.86, "tensor": [[-1.72, 0.27, 0.1], [0.24, -2.16, -0.08], [0.05, -0.04, -1.69]]}]}, "measured": ["Measured: refractive index 1.642 (γ (olivine type), at 589 nm, least principal value).", "Measured: refractive index 1.645 (powder, at 589 nm, middle principal value, petrographic microscope).", "Measured: size of the birefringence 0.012 (γ)."], "structure": {"cell": {"a": 11.208, "b": 6.747, "c": 5.075}, "sites": [["Ca", "4a", 0, 0, 0], ["Ca", "4c", 0.2193, 0.25, 0.4904], ["Si", "4c", 0.4036, 0.25, 0.9272], ["O", "4c", 0.0391, 0.25, 0.7027], ["O", "4c", 0.4073, 0.25, 0.2475], ["O", "8d", 0.1623, 0.5555, 0.297]], "relaxed_in": "r²SCAN", "starting_structure": "a measured one from the Crystallography Open Database"}, "ground_state": {"method": "r²SCAN", "program": "dft", "energy_above_hull_meV_per_atom": 0, "magnetic_order": "none"}, "run_times": {"this_property": ["HSE06 single point (28 atoms, 8 k-points): 24 s on 16 vCPUs (AMD EPYC).", "HSE06 DFPT permittivity and Born charges with their ground state (28 atoms, 8 k-points): 5.1 min on 16 vCPUs (Intel Xeon).", "Together these used 89 vCPU-minutes."]}}